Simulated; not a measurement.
{"formula": "Cs2Cr2USe6", "space_group": "C2/m", "property": "Bader charges", "method": {"name": "r²SCAN+rVV10, with Bader's analysis of the density", "program": "our DFT code", "known_error": "In our tests on over 100 crystals, our DFT code's and VASP's mean charges of an element differed by 0.01 e in the median, and by about 0.3 e at most, in perchlorates, where our DFT code's match a calculation with all the electrons."}, "notes": ["A Bader charge is not an oxidation state: in a salt it's usually smaller, and in an alloy it also counts how the atoms share the space.", "Our own script averages the atoms' charges, and gives any maximum of the density on a bond between two like atoms of a non-metal or metalloid to those atoms.", "The values leave out spin–orbit coupling.", "The remaining notes are on the crystal's structure and ground state.", "A partly filled 5f shell has several states in r²SCAN, and a calculation can end in one that is up to 0.1 eV per atom above the lowest, with another gap and another ranking of the magnetic orders.", "The ground state's moments on uranium are the spins alone, without the orbital moments that spin–orbit coupling brings. The real moments on uranium, and their order, may be quite different, or they may vanish.", "r²SCAN puts the filled 5f levels of uranium too high and the empty ones too low, so the real gap may be much wider than r²SCAN's.", "The ground state's band edges weren't searched for again with spin–orbit coupling, so its gap with that may be too wide. The ground state's two gaps alone don't show whether spin–orbit coupling has inverted the bands.", "With spin–orbit coupling a gap in r²SCAN+rVV10 is usually too narrow, unless the bands are inverted, so it needn't be nearer the real one than the gap without.", "r²SCAN+rVV10 can choose the wrong magnetic order, or give one to a crystal that really has none."], "structure": {"cell": {"a": 6.642, "b": 11.573, "c": 8.699, "beta": 103.66}, "sites": [["Cs", "4g", 0, 0.1626, 0], ["Cr", "4h", 0, 0.3338, 0.5], ["U", "2c", 0, 0, 0.5], ["Se", "4i", 0.3106, 0, 0.3236], ["Se", "8j", 0.2339, 0.1793, 0.6721]], "relaxed_in": "r²SCAN+rVV10", "starting_structure": "a calculated one from the Alexandria database"}, "values": {"mean_charges_e": {"Cs": 0.79, "Cr": 1.26, "U": 1.98, "Se": -1.01}, "mean_basin_volumes_Å3": {"Cs": 36.8, "Cr": 11.1, "U": 20.4, "Se": 32.8}}, "ground_state": {"method": "r²SCAN+rVV10", "program": "our DFT code", "energy_above_hull_meV_per_atom": 19, "magnetic_order": "antiferromagnetic", "kind_of_order_is_decided_in_this_method": false}, "notes_on_the_results": {"notes": ["The basins leave out 4% of the cell, where the density is under 0.001 electrons per bohr³."]}, "run_times": {"this_property": ["Our DFT code, r²SCAN+rVV10 single point with Bader charges (22 atoms, 72 k-points, spin-polarised): 2.7 min on 16 vCPUs (Intel Xeon)."]}}